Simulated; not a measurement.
{"formula": "Lu2ZnS4", "space_group": "Pnma", "property": "band gap", "method": {"name": "HSE06, without phonons or spin–orbit coupling, but for the values that name the coupling", "program": "dft", "known_error": "In our tests on 150 semiconductors to which it gave 1 to 4 eV, HSE06 missed the measured gap by 0.3 eV on average, and was up to about 1 eV too narrow in ionic ones."}, "values": {"band_gap_eV": 3.35, "gap_type": "direct", "valence_top_at": "Γ", "conduction_bottom_at": "Γ", "least_direct_gap_eV": 3.35, "band_gap_with_spin_orbit_eV": 3.31}, "measured": ["Measured: band gap 3.7 eV (olivine type)."], "structure": {"cell": {"a": 13.235, "b": 7.691, "c": 6.239}, "sites": [["Lu", "4a", 0, 0, 0], ["Lu", "4c", 0.235, 0.25, 0.4974], ["Zn", "4c", 0.4086, 0.25, 0.9129], ["S", "4c", 0.0714, 0.25, 0.745], ["S", "4c", 0.4099, 0.25, 0.2775], ["S", "8d", 0.168, 0.5106, 0.2434]], "relaxed_in": "r²SCAN", "starting_structure": "a calculated one from the Materials Project"}, "ground_state": {"method": "r²SCAN", "program": "dft", "energy_above_hull_meV_per_atom": 12, "band_gap_eV": 2.7, "magnetic_order": "none"}, "notes_on_the_results": {"notes": ["The gap with spin–orbit coupling is HSE06's, less the 0.04 eV that the coupling takes from the gap in r²SCAN on this structure."]}, "run_times": {"this_property": ["HSE06 single point with band energies (28 atoms, 18 k-points, bands at 4 k-points): 39 s on 32 vCPUs (AMD EPYC).", "r²SCAN+SOC single point with band energies (28 atoms, 18 k-points, with a search for the band edges over many further k-points): 33 s on 16 vCPUs (AMD EPYC).", "Together these used 30 vCPU-minutes.", "Of these, the runs added for a study of the band edges with spin–orbit coupling (methods run: r²SCAN+SOC) used 8.8 vCPU-minutes.", "A calculation may also rest on runs that weren't added for it."]}}